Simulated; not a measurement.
{"property": "energy of a planar fault", "host": "CuAu", "host_structure": "L1₀", "fault": "antiphase boundary on (1 0 0), with a shift of 1/2[0 1 1]", "series": ["The antiphase boundary on (1 0 0), with a shift of 1/2[0 1 1] in L1₀ crystals", "Planar faults in L1₀ CuAu"], "definition": "The energy is the excess over the perfect crystal, for each unit of the fault's area.", "method": "r²SCAN, with plane waves and PAW, in a periodic cell of 24 atoms with no vacuum, and one fault in its 24 Å. The learned potential PET-MAD relaxed 4 shaken starts, and 4 in cells doubled in the plane. r²SCAN relaxed the ideal structure, the potential's lowest and a shake of the best, with the atoms and the cell's third vector free. No atom was added or removed. The plane waves faded out smoothly about a cutoff of 450 eV, with Gaussian smearing of 0.2 eV, and energies are taken to zero width. It was relaxed on 12×10×2 (generalised) k-points, and its energy is on 23×20×4 (generalised). The DFT code's search for lower electronic states ran on each final structure, and included magnetic ones. PBEsol, RPBE and LDA repeated it as single points on r²SCAN's structures, at 360, 360 and 360 eV. The structures were scaled by 0.993 for PBEsol, 1.021 for RPBE and 0.982 for LDA, which brings the pure host to that functional's own volume. There is no spin–orbit coupling, and no vibration or temperature. Neighbours are listed out to 3.28 Å, or to 1.22 times the nearest one's distance if that is more.", "known_errors": "This method missed its check against measurements. On 15 faults in eight ordered metals the median error was 41% (57 mJ/m²), 13 were too high, seven of them twofold or more, and only 52 of 75 pairs were in the right order. Cells half as long again moved 14 faults' energies by 1.2 mJ/m² (0.5%) on average, and at most by 9 (2.5%). A search with about three times the starts changed none of 19 boundaries drawn at random. A metal's expansion is an estimate, corrected by the finer mesh's stress and a guessed stiffness, and can differ by 0.05 Å from its relaxed structure's.", "fault_energy_mJ_per_m2": {"r2SCAN": 78.1, "PBEsol": 74.4, "RPBE": 60.9, "LDA": 82.2}, "agreement": "The methods agree on the sign. They span 21.3, or 29% of their mean size.", "at_the_fault_r2SCAN": {"energy_for_each_cell_of_the_plane_meV": 70.0, "area_of_that_cell_ang2": 14.35, "on_the_coarser_mesh_mJ_per_m2": 79.3, "expansion_along_the_normal_ang": 0.03, "nearest_inequivalent_atoms": [{"element": "Cu", "height_ang": -5.02, "neighbours_ang": "8 Au at 2.690, 4 Cu at 2.861", "bader_charge_e": 0.35}, {"element": "Au", "height_ang": -5.02, "neighbours_ang": "8 Cu at 2.688, 4 Au at 2.865", "bader_charge_e": -0.35}, {"element": "Cu", "height_ang": -3.0, "neighbours_ang": "2 Au at 2.660, 6 Au at 2.689, 2 Cu at 2.862, 2 Cu at 2.928", "bader_charge_e": 0.36}, {"element": "Au", "height_ang": -2.99, "neighbours_ang": "6 Cu at 2.690, 2 Cu at 2.755, 2 Au at 2.833, 2 Au at 2.865", "bader_charge_e": -0.34}, {"element": "Au", "height_ang": -1.01, "neighbours_ang": "2 Cu at 2.660, 4 Cu at 2.693, 2 Au at 2.786, 2 Au at 2.833, 2 Cu at 2.861", "bader_charge_e": -0.34}, {"element": "Cu", "height_ang": -0.88, "neighbours_ang": "2 Cu at 2.590, 4 Au at 2.693, 2 Au at 2.755, 2 Au at 2.861, 2 Cu at 2.928", "bader_charge_e": 0.32}, {"element": "Cu", "height_ang": 1.01, "neighbours_ang": "2 Cu at 2.590, 4 Au at 2.693, 2 Au at 2.755, 2 Au at 2.861, 2 Cu at 2.928", "bader_charge_e": 0.32}, {"element": "Au", "height_ang": 1.14, "neighbours_ang": "2 Cu at 2.660, 4 Cu at 2.693, 2 Au at 2.786, 2 Au at 2.833, 2 Cu at 2.861", "bader_charge_e": -0.34}, {"element": "Au", "height_ang": 3.12, "neighbours_ang": "6 Cu at 2.690, 2 Cu at 2.755, 2 Au at 2.833, 2 Au at 2.865", "bader_charge_e": -0.34}, {"element": "Cu", "height_ang": 3.13, "neighbours_ang": "2 Au at 2.660, 6 Au at 2.689, 2 Cu at 2.862, 2 Cu at 2.928", "bader_charge_e": 0.36}]}, "starts_on_the_coarser_mesh_r2SCAN": [{"start": "the ideal structure", "atoms": 24, "energy_mJ_per_m2": 79.3, "sideways_move_from_the_ideal_ang": 0.0, "ended": "as the one given"}, {"start": "the potential's lowest", "atoms": 24, "energy_mJ_per_m2": 79.3, "sideways_move_from_the_ideal_ang": 0.0}, {"start": "a shake of the best", "atoms": 24, "energy_mJ_per_m2": 79.3, "sideways_move_from_the_ideal_ang": 0.01}], "perfect_crystal_r2SCAN": {"space_group": "P4/mmm (123)", "unstrained_cell_to_which_the_indices_refer": {"a_ang": 4.051, "b_ang": 4.051, "c_ang": 3.541, "alpha": 90.0, "beta": 90.0, "gamma": 90.0}, "bulk_modulus_at_fixed_shape_and_sites_GPa": 157, "atoms": [{"element": "Cu", "neighbours_ang": "8 Au at 2.690, 4 Cu at 2.864", "bader_charge_e": 0.35}, {"element": "Au", "neighbours_ang": "8 Cu at 2.690, 4 Au at 2.864", "bader_charge_e": -0.35}]}, "structure_r2SCAN": {"space_group": "Imma (74)", "cell_ang": [[3.541, 0.0, 0.0], [0.0, 4.051, 0.0], [-1.771, -2.025, 24.327]], "atoms_ang": ["Cu 0.000 2.025 1.002", "Au 1.771 0.000 1.001", "Cu 0.000 0.000 3.023", "Au 1.771 2.025 3.025", "Cu 0.000 2.025 5.050", "Au 1.771 0.000 5.047", "Cu 0.000 0.000 7.071", "Au 1.771 2.025 7.071", "Cu 0.000 2.025 9.093", "Au 1.771 0.000 9.097", "Cu 0.000 0.000 11.207", "Au 1.771 2.025 11.077", "Cu 1.771 0.000 13.098", "Au 0.000 2.025 13.228", "Cu 1.771 2.025 15.213", "Au 0.000 0.000 15.209", "Cu 1.771 0.000 17.235", "Au 0.000 2.025 17.234", "Cu 1.771 2.025 19.256", "Au 0.000 0.000 19.259", "Cu 1.771 0.000 21.283", "Au 0.000 2.025 21.280", "Cu 1.771 2.025 23.304", "Au 0.000 0.000 23.305"]}, "run_times": ["r²SCAN relaxation of the perfect crystal, in the DFT code (2 atoms): 34 s on 8 vCPUs (AMD EPYC).", "a search of a boundary's structures on the learned potential PET-MAD (24 atoms): 29 s on 16 vCPUs (AMD EPYC).", "r²SCAN relaxation of a fault, with single points of it and of the perfect crystal, in the DFT code, in which at least one calculation stopped for want of memory (24 atoms): 2,285 s on 16 vCPUs (AMD EPYC 9755).", "PBEsol search for the perfect crystal's volume, in the DFT code (2 atoms): 20 s on 8 vCPUs (Intel Xeon).", "PBEsol single points on r²SCAN's structures, in the DFT code (24 atoms): 326 s on 16 vCPUs (Intel Xeon 6975P-C).", "RPBE search for the perfect crystal's volume, in the DFT code (2 atoms): 28 s on 8 vCPUs (Intel Xeon).", "RPBE single points on r²SCAN's structures, in the DFT code (24 atoms): 392 s on 16 vCPUs (Intel Xeon 6975P-C).", "LDA search for the perfect crystal's volume, in the DFT code (2 atoms): 18 s on 8 vCPUs (Intel Xeon).", "LDA single points on r²SCAN's structures, in the DFT code (24 atoms): 401 s on 16 vCPUs (Intel Xeon 6975P-C)."]}